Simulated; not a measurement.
{"what": "The passage of one Sn atom through monolayer h-BN with a single B vacancy.", "series": ["Metals through monolayer h-BN with a single B vacancy (the metal changes)", "Sn through openings in monolayer h-BN (the opening changes)"], "method": "Plane-wave PAW DFT in our DFT code, with a smooth cutoff about 510 eV, Gaussian smearing of 0.01 eV, a dipole correction and a search for lower electronic states at each minimum and top. Structures, and every value that names no other method, are from r²SCAN+rVV10 on Γ alone, at its own lattice constant. The values of HSE06+rVV10, rev-vdW-DF2, RPBE are single points at those structures, and not their own minima or saddles. HSE06's rVV10 has our DFT code's own fitted damping. RPBE has no dispersion. The periodic cell is neutral, with one guest, and the sheet free-standing, with no substrate, metal film or field. Energies are static, with no zero-point or thermal terms, and with collinear spin and no spin–orbit coupling.", "search": "The learned potential PET-MAD-S 1.6 proposed the structures: it dropped the atom on up to ten spots of each face (or of one, where they're alike) and put it at 16 random places in the sheet, all within 2.3 Å of the defect's middle, and relaxed 8 ways through, of which 1 had its minima relaxed in DFT. The minima and tops given here were then relaxed in r²SCAN+rVV10, with every atom free and the cell fixed, the tops by a climbing elastic band. The atom was also dropped into the widest channel in r²SCAN+rVV10 itself. The path is the lowest over all those hops, which may be joined through copies by symmetry. Hops that looked far lower than the highest weren't climbed. No path was tried on which the atom stays behind in place of one of the sheet's, so a lower route may exist.", "lab_check": "The barriers are unchecked, as we found no measured one for a metal's passage through a known opening. Against related measurements, mostly on supported sheets or bulk crystals, r²SCAN+rVV10 missed two of our marks. Taking a top under the free atom's energy plus 0.3 eV as passable, it gave 4 of 5 reported outcomes (3 of them inferred with DFT's help), but not the only one that was blocked, Au at bilayer silica. For K on graphene it gave a binding 46% (0.46 eV) stronger, and a height just over 7% lower, than those on graphite, against marks of 25% and 7%. It met our marks on 6 bond lengths in graphene's holes (1.2% off on average; 4 are EXAFS fits of N-doped carbon powders) and on adatoms' sites and magnetism (5 of 6 right, but not Co's site).", "known_errors": "The search can miss a lower path or minimum. A second one, with other random starts and twice the effort, moved 5 of 58 random cases' barriers by over 0.1 eV: one down by 0.4 eV (53%), and four up by 8 to 14%. Another learned potential led DFT to a barrier over 0.1 eV lower in 2 of 27 (by 4 to 5%), and to such a deeper minimum in 1 of 28 (by 7% of its binding). Cells about twice as large moved 10 barriers by 0.05 eV on average (1.5% of their mean, but 45% of the smallest), and their binding energies by up to 7%, though the cases that depend most on the k-mesh weren't among them. In 4 cases VASP, on the same structures, differed by up to 0.02 eV in the barrier (at most 8%) and up to 0.13 eV in the binding energy (29% of that one).", "definitions": "A minimum counts if the guest has pulled none of the sheet's atoms from its place and lies within 3.1 Å of the defect's axis, or else only where no other was found. A landing is the lowest such one that an atom dropped from that side relaxed into, which can lie within the sheet, or at which the proposed paths stopped at over 0.5 Å from the middle on that side, if the way from there has the same top. A barrier is the path's top over that landing, so it leaves out the energy to get away again afterwards. The binding energy is the free atom's and the empty sheet's, less that of the deepest minimum that counts, which needn't lie on the path. A height is over the sheet's middle plane, as that lies about the atom. The solid metal is β-Sn.", "doubts": ["Some of these results are doubtful; see the notes after them."], "empty_sheet": {"cell": "N36B35", "unstrained_lattice_constant_A": 2.499, "faces_are_alike": true, "widest_straight_channel_radius_to_the_nuclei_A": 1.56, "buckling_A": 0.51, "cell_moment_muB": {"r²SCAN+rVV10": 1.0, "HSE06+rVV10": 1.0, "rev-vdW-DF2": 1.0, "RPBE": 1.0}, "highest_filled_and_lowest_empty_level_from_the_upper_vacuum_eV": {"r²SCAN+rVV10": [-6.07, -4.8], "HSE06+rVV10": [-6.62, -4.47]}, "about": "This is the lowest form that was found from starts near the plain cut. One whose atoms have hopped to other sites could be lower.", "largest_move_as_the_opening_relaxed_A": 0.3}, "free_atom_moment_muB": {"r²SCAN+rVV10": 2.0, "HSE06+rVV10": 2.0, "rev-vdW-DF2": 2.0, "RPBE": 2.0}, "outcome": "In r²SCAN+rVV10 the opening holds the atom 7.0 eV more tightly than the perfect sheet does, so getting away costs more than passing.", "energies": {"barrier_from_above_eV": {"r²SCAN+rVV10": 3.82, "HSE06+rVV10": 3.74, "rev-vdW-DF2": 3.74, "RPBE": 3.7}, "binding_energy_eV": {"r²SCAN+rVV10": 7.55, "HSE06+rVV10": 7.86, "rev-vdW-DF2": 7.51, "RPBE": 6.77}, "top_over_the_free_atom_eV": {"r²SCAN+rVV10": -3.73, "HSE06+rVV10": -4.12, "rev-vdW-DF2": -3.77, "RPBE": -3.07}, "deepest_minimum_over_the_solid_metal_eV": {"r²SCAN+rVV10": -4.16}, "top_over_the_solid_metal_eV": {"r²SCAN+rVV10": -0.34}, "deepest_minimum_over_an_adatom_on_the_perfect_sheet_eV": {"r²SCAN+rVV10": -6.99, "HSE06+rVV10": -7.33, "rev-vdW-DF2": -6.99, "RPBE": -6.73}, "top_over_an_adatom_on_the_perfect_sheet_eV": {"r²SCAN+rVV10": -3.17, "HSE06+rVV10": -3.59, "rev-vdW-DF2": -3.26, "RPBE": -3.03}}, "agreement": {"barrier_from_above": "The 4 functionals span 0.12 eV (3% of r²SCAN+rVV10's value), and agree on the sign.", "binding_energy": "The 4 functionals span 1.09 eV (14% of r²SCAN+rVV10's value), and agree on the sign.", "top_over_the_free_atom": "The 4 functionals span 1.05 eV (28% of r²SCAN+rVV10's value), and agree on the sign."}, "rates": {"about": "log₁₀ of the passages a second of an atom at the upper landing, by Arrhenius's law with an assumed, and not calculated, attempt frequency of 10¹³ per second. It leaves out getting away on the far side, and the atom's leaving by easier ways.", "at_100_C": {"r²SCAN+rVV10": -38.6, "HSE06+rVV10": -37.5, "rev-vdW-DF2": -37.5, "RPBE": -37.0, "spread_in_decades": 1.6}, "at_400_C": {"r²SCAN+rVV10": -15.6, "HSE06+rVV10": -15.0, "rev-vdW-DF2": -15.0, "RPBE": -14.7, "spread_in_decades": 0.9}}, "landing_from_above": {"height_A": 1.41, "nearest_neighbours_A": {"N": [2.0, 2.0, 2.0]}, "guest_hirshfeld_moment_muB": 0.58, "guest_bader_charge_e": 1.59, "largest_move_of_a_sheet_atom_A": 1.09, "cell_moment_muB": {"r²SCAN+rVV10": 1.0, "HSE06+rVV10": 1.0, "rev-vdW-DF2": 1.0, "RPBE": 1.0}, "highest_filled_and_lowest_empty_level_from_the_upper_vacuum_eV": {"r²SCAN+rVV10": [-5.74, -4.63], "HSE06+rVV10": [-6.26, -4.46]}}, "top_of_the_path": {"height_A": 0.55, "nearest_neighbours_A": {"N": [1.93, 1.93, 1.93]}, "guest_hirshfeld_moment_muB": 0.62, "guest_bader_charge_e": 1.48, "largest_move_of_a_sheet_atom_A": 1.45, "cell_moment_muB": {"r²SCAN+rVV10": 1.0, "HSE06+rVV10": 1.0, "rev-vdW-DF2": 1.0, "RPBE": 1.0}, "highest_filled_and_lowest_empty_level_from_the_upper_vacuum_eV": {"r²SCAN+rVV10": [-2.63, -2.31], "HSE06+rVV10": [-2.83, -1.94]}, "energy_of_bending_the_sheet_alone_eV": 1.67}, "path": {"about": "From above to below, in r²SCAN+rVV10. Energies count from the landing from above, and the images' include the smearing's entropy.", "steps": [{"minimum_eV": 0.0, "height_A": 1.41, "nearest_neighbours_A": {"N": [2.0, 2.0, 2.0]}}, {"hop": "climbed", "top_eV": 3.82, "images_height_A": [1.41, 0.55, -0.64, -1.06, -1.26, -1.38, -1.41], "images_eV": [0.0, 3.82, 1.8, 1.17, 0.74, 0.2, 0.0], "images_cell_moment_muB": [1.0, 1.0, 1.0, 1.0, 1.0, 1.0, 1.0]}, {"minimum_eV": 0.0, "height_A": -1.41, "nearest_neighbours_A": {"N": [2.0, 2.0, 2.0]}}], "crosses_this_far_from_the_axis_A": 0.0}, "structures": {"about": "Cartesian positions in Å, from r²SCAN+rVV10, of the guest and of 24 of the sheet's atoms about its way.", "cell": [[14.996, 0.0, 0.0], [-7.498, 12.987, 0.0], [0.0, 0.0, 14.0]], "empty": ["N 1.34 -0.78 0.00", "B -1.26 2.16 0.10", "N 0.02 1.59 0.26", "N -1.25 3.62 0.09", "B 1.22 -2.18 0.00", "N 2.50 -2.89 0.01", "B 2.50 0.03 0.00", "N 3.75 -0.72 -0.01", "B 1.28 2.18 0.10", "N 2.52 1.46 0.01", "B 0.00 4.34 0.08", "N 1.26 3.63 0.08", "B 3.74 -2.16 0.00", "B 3.76 2.18 0.00", "N -3.76 -0.73 -0.09", "B -3.75 -2.17 -0.08", "N -2.51 -2.91 -0.08", "B -2.50 0.01 -0.10", "N -1.37 -0.81 -0.26", "B -3.75 2.16 0.00", "N -2.50 1.44 0.00", "B 0.00 -4.35 0.00", "B -1.25 -2.20 -0.10", "N -0.01 -2.91 -0.02"], "landing_from_above": ["Sn 0.00 0.00 1.90", "N 1.46 -0.85 0.82", "B -1.27 2.24 0.44", "N 0.00 1.69 0.82", "N -1.26 3.63 0.05", "B 1.30 -2.21 0.44", "N 2.51 -2.91 0.05", "B 2.57 -0.02 0.44", "N 3.77 -0.72 0.05", "B 1.27 2.24 0.44", "N 2.51 1.45 0.41", "B 0.00 4.34 -0.04", "N 1.26 3.63 0.05", "B 3.76 -2.17 -0.04", "B 3.75 2.16 0.13", "N -3.77 -0.72 0.05", "B -3.76 -2.17 -0.04", "N -2.51 -2.91 0.05", "B -2.57 -0.02 0.44", "N -1.46 -0.85 0.82", "B -3.75 2.16 0.13", "N -2.51 1.45 0.41", "B 0.00 -4.33 0.13", "B -1.30 -2.21 0.44", "N 0.00 -2.90 0.41"], "top_of_the_path": ["Sn 0.00 0.00 1.18", "N 1.67 -0.97 1.16", "B -1.28 2.32 0.60", "N 0.00 1.93 1.15", "N -1.27 3.66 0.08", "B 1.37 -2.27 0.60", "N 2.53 -2.93 0.09", "B 2.65 -0.05 0.60", "N 3.81 -0.73 0.09", "B 1.28 2.32 0.60", "N 2.50 1.44 0.52", "B 0.00 4.36 -0.04", "N 1.27 3.66 0.09", "B 3.77 -2.18 -0.03", "B 3.74 2.16 0.16", "N -3.80 -0.73 0.08", "B -3.77 -2.18 -0.04", "N -2.54 -2.93 0.09", "B -2.65 -0.05 0.60", "N -1.67 -0.96 1.15", "B -3.74 2.16 0.15", "N -2.50 1.44 0.52", "B 0.00 -4.31 0.16", "B -1.37 -2.27 0.60", "N 0.00 -2.89 0.52"]}, "notes_on_the_results": {"doubts": ["The highest band stopped early, with forces of up to 0.09 eV/Å, though its top had settled."]}, "run_times": ["relaxation with r²SCAN+rVV10 in our DFT code (2 atoms): 4 s on 8 vCPUs (AMD EPYC).", "starting structures, relaxed by the learned potential PET-MAD-S 1.6 (71 atoms): 75 s on 4 vCPUs (AMD EPYC).", "r²SCAN+rVV10 relaxations in our DFT code, with searches for lower electronic states, 17 runs (71 to 72 atoms): 71 to 225 s each on 16 vCPUs (AMD EPYC).", "a search for resting places and paths, by the learned potential PET-MAD-S 1.6 (72 atoms): 780 s on 8 vCPUs (AMD EPYC).", "r²SCAN+rVV10 climbing elastic band in our DFT code, with a search for lower electronic states at its top (72 atoms): 1,285 s on 16 vCPUs (AMD EPYC).", "single points in our DFT code, with searches for lower electronic states, by r²SCAN+rVV10, rev-vdW-DF2, RPBE, 4 runs (1 to 72 atoms): 145 to 437 s each on 16 vCPUs (AMD EPYC, Intel Xeon).", "HSE06+rVV10 single point in our DFT code, started from r²SCAN+rVV10's, with searches for lower electronic states, 4 runs (1 to 72 atoms): 18 to 29 s each on one H200.", "single points in our DFT code, with searches for lower electronic states, by r²SCAN+rVV10 (71 atoms): 55 s on 16 vCPUs (AMD EPYC).", "r²SCAN+rVV10 relaxation of the solid metal in our DFT code (2 atoms): 38 s on 8 vCPUs (AMD EPYC)."]}